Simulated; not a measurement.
{"molecule": "RhI2", "what": "The cross section and rate for the ionisation of rhodium diiodide by electrons, with its polarisability, in the gas", "formula": "I2Rh", "about": "Each species is calculated as one molecule in vacuum, in its lowest form found. Molecules are chosen to fill series, and some have never been made.", "series": ["The ions of MI2, in the gas", "The ions of RhX2, in the gas", "The ions of RhIₙ, in the gas"], "method": {"structure": "The lowest form found of the neutral, a quartet, from starts that the learned potential OrbMol-v2 proposed. It was relaxed in ωB97X-D3(BJ), in PySCF.", "cross_section": "The binary-encounter-Bethe (BEB) model of Kim and Rudd (Phys. Rev. A 50, 3954), a formula with no fitted constant, on the binding and kinetic energies of Hartree–Fock orbitals from PySCF 2.15.1. Those are in def2-TZVP. The level with the largest share (45%) of the orbital that ωB97X-D3(BJ)'s ion lacks is moved to ωB97M-V's vertical ionisation energy, as is any that lies above that, and the others keep Hartree–Fock's energies, which are often too deep. The rates depend strongly on those levels, so they're rougher than the peak. It's the total over all the ions that a collision gives, but leaves out excitation followed by autoionisation. Orbitals of like energies are listed together. Atoms beyond Ne have that basis uncontracted, and SBKJC core potentials, after Huo and Kim (Chem. Phys. Lett. 319, 576). Ionisation from those cores is left out.", "on_G₀W₀'s_levels": "The same sum, on ωB97X-D3(BJ)'s orbitals in that basis, with their binding energies from PySCF's G₀W₀ (density-fitted, by analytic continuation), and with no level moved. Each estimates a band of the photoelectron spectrum, without spin–orbit coupling, though beyond about 20 eV a real band often breaks up into satellites. Levels that DFT puts deeper than 40 eV only keep DFT's energies, and are marked so. A level's make-up is Löwdin's, in the free atoms' orbitals. Each spin has levels of its own, which only roughly stand for the ion's multiplets.", "dipole_and_polarisability": "ωB97M-V without its VV10 term, in PySCF, with all electrons in x2c-TZVPPall and diffuse functions. The polarisability is the electronic part alone, from the dipole in small static fields."}, "checks_against_measurements": ["On 1 measured peak cross section of a transition metal's compound, BEB on Hartree–Fock's levels is off by 0.30 Å² (2.0%), but that is too few to judge. BEB on G₀W₀'s levels is off by 9.7%.", "The rates, and the cross sections away from the peak, aren't checked.", "On 23 measured first photoelectron bands of transition metals' compounds (mostly closed shells), G₀W₀ is off by a mean of 0.25 eV (2.6%) and at most 0.7 eV, which passes the limit of 5% that was set beforehand. Their deeper levels aren't checked.", "On 16 measured polarisabilities (of hydrides, halides, three metallocenes and OsO4), ωB97M-V is off by a mean of 0.31 Å³ (3.6%), which passes the limit of 6% that was set beforehand, as do its trends. It had no case like this one, so this counts as unchecked."], "doubts": ["Some of these results are doubtful; see the notes after them."], "vertical_ionisation_energy_eV": {"ωB97M-V": 9.04, "PBE0-D3(BJ)": 8.84, "r²SCAN-D4": 8.6, "B2GP-PLYP-D3(BJ)": 8.88, "CCSD(T)": 8.99}, "Hartree–Fock_orbitals_[binding_eV,kinetic_eV,electrons]": [[10.0, 18.1, 4], [10.3, 12.4, 2], [10.6, 12.4, 2], [10.9, 16.0, 2], [11.8, 19.7, 1], [13.2, 21.1, 1], [15.5, 73.8, 2, "moved to the ionisation energy"], [17.2, 78.2, 2], [18.0, 67.1, 1], [18.3, 78.2, 2], [24.1, 11.0, 3], [24.6, 14.4, 1], [65.3, 65.8, 3], [71.6, 65.4, 3], [103.5, 43.6, 1], [108.7, 43.3, 1]], "BEB_cross_section_Å²": {"10 eV": 0.103, "12 eV": 1.76, "15 eV": 4.75, "20 eV": 8.51, "30 eV": 12.8, "50 eV": 15.3, "70 eV": 15.2, "100 eV": 14.1, "200 eV": 10.7, "500 eV": 6.06, "1000 eV": 3.63}, "its_peak": {"eV": 58, "Å²": 15.4}, "BEB_rate_coefficient_for_Maxwellian_electrons_m³_per_s": {"kT = 2 eV": {"value": 8e-16, "with_the_methods'_highest_and_lowest_ionisation_energies": [8e-16, 8.5e-16]}, "kT = 3 eV": {"value": 5.8e-15, "with_the_methods'_highest_and_lowest_ionisation_energies": [5.8e-15, 6e-15]}, "kT = 5 eV": {"value": 3.2e-14, "with_the_methods'_highest_and_lowest_ionisation_energies": [3.2e-14, 3.3e-14]}, "kT = 10 eV": {"value": 1.4e-13, "with_the_methods'_highest_and_lowest_ionisation_energies": [1.4e-13, 1.4e-13]}}, "on_G₀W₀'s_levels": {"G₀W₀_levels_[binding_eV,kinetic_eV,electrons,make-up]": [[9.5, 25.2, 2, "89% I 5p"], [9.6, 43.2, 2, "51% Rh 4d, 49% I 5p"], [9.7, 12.7, 2, "99% I 5p"], [10.3, 12.9, 2, "99% I 5p"], [10.3, 16.2, 1, "98% I 5p"], [10.3, 33.0, 1, "50% I 5p, 25% Rh 4d"], [10.7, 16.1, 1, "98% I 5p"], [10.9, 54.9, 2, "75% Rh 4d, 25% I 5p"], [11.5, 75.7, 2, "99% Rh 4d"], [12.4, 26.4, 1, "63% I 5p, 25% Rh 4d"], [13.0, 66.4, 2, "89% Rh 4d"], [13.8, 52.7, 1, "65% Rh 4d, 28% I 5p"], [20.9, 11.4, 3, "94% I 5s"], [21.4, 12.0, 1, "84% I 5s"], [57.6, 65.7, 3, "100% Rh 4p", "DFT's"], [59.3, 65.5, 2, "100% Rh 4p", "DFT's"], [61.0, 65.7, 1, "99% Rh 4p", "DFT's"], [91.1, 44.0, 1, "99% Rh 4s", "DFT's"], [93.2, 43.9, 1, "99% Rh 4s", "DFT's"]], "BEB_cross_section_Å²": {"10 eV": 0.205, "12 eV": 2.05, "15 eV": 5.26, "20 eV": 9.35, "30 eV": 14.0, "50 eV": 16.8, "70 eV": 16.7, "100 eV": 15.6, "200 eV": 11.8, "500 eV": 6.74, "1000 eV": 4.04}, "its_peak": {"eV": 58, "Å²": 16.9}, "BEB_rate_coefficient_for_Maxwellian_electrons_m³_per_s": {"kT = 2 eV": 9.2e-16, "kT = 3 eV": 6.5e-15, "kT = 5 eV": 3.6e-14, "kT = 10 eV": 1.5e-13}, "agreement": "Its first level, at 9.51 eV, is 5% above ωB97M-V's vertical ionisation energy. Its peak is 10% above that on Hartree–Fock's levels, and its rate at kT = 3 eV is 13% above theirs."}, "in_ωB97M-V": {"dipole_moment_D": 0.0, "mean_polarisability_Å³": 18.9}, "atoms_in_ωB97X-D3(BJ)_Å": "Rh 0.000 0.000 0.000; I 2.368 -0.139 0.817; I -2.368 0.140 -0.816", "notes_on_the_results": {"doubts": ["The methods disagree on the spin of RhI2: the doublet is lower in B2GP-PLYP-D3(BJ), by up to 0.07 eV. The relaxed RhI2 is taken as the quartet in every method."]}, "run_times": ["ωB97X-D3(BJ) relaxations of a neutral species, with its vibrations, and its single points in four functionals and with spin–orbit coupling, and its ions at that structure, its Hartree–Fock orbitals and its dipole in small fields, in PySCF (3 atoms): 916 s on 4 vCPUs (AMD EPYC).", "ωB97X-D3(BJ) single points of a neutral and its cation, with the neutral's Hartree–Fock orbitals and G0W0 levels, in PySCF (3 atoms): 55 s on 4 vCPUs (AMD EPYC)."]}